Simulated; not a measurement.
{"formula": "Ni8PdPt6", "space_group": "C2/m", "property": "magnetic ground state among collinear orders", "method": {"name": "r²SCAN", "program": "dft", "known_error": "On metals of V to Ni other than oxides and halides in our tests, it told rightly whether a magnet has a net moment or is an antiferromagnet in 82 of 96, made strong magnets' net moments 14% too large on average, and gave moments to 13 of 22 that have no magnetic order. Its competing phases and elements may have used any of our builds. Put on one zero, their energies agreed within 0.13 meV per atom in nine of ten, but about one magnetic run in fifty ended in another state."}, "notes": ["The moments are spins alone, and a site's is that within a sphere whose radius is about 0.4 of its atom's shortest bond.", "A label such as Ni1 counts that element's sites, in the structure's order.", "The values with spin–orbit coupling rest on a further run, with no atom moved and the spins started along c. All the others leave it out.", "Moments that are too large can reverse the polarisation's sign, as they do in iron.", "In our tests r²SCAN made most magnetic metals' net moments too large, a few by over half. A weak moment can be several times too large, and even a large one may not be real."], "caution": "Some of these results are doubtful; see the notes after them.", "structure": {"cell": {"a": 8.267, "b": 11.23, "c": 5.894, "beta": 134.6}, "sites": [["Ni", "4g", 0, 0.3325, 0], ["Ni", "4i", 0.4004, 0, 0.5965], ["Ni", "8j", 0.1035, 0.1671, 0.4048], ["Pd", "2a", 0, 0, 0], ["Pt", "4i", 0.2122, 0, 0.796], ["Pt", "8j", 0.1986, 0.3302, 0.7947]], "relaxed_in": "r²SCAN", "starting_structure": "a calculated one from the Alexandria database"}, "values": {"magnetic_order": "ferromagnetic", "kind_of_order_is_decided_in_this_method": true, "net_moment_μB_per_formula_unit": 9.44, "magnetisation_T": 0.57, "site_moments_μB": {"Ni1": 0.95, "Ni2": 0.91, "Ni3": 0.95, "Pd": 0.25, "Pt1": 0.39, "Pt2": 0.4}, "spin_polarisation_at_fermi_level_percent": -63, "with_spin_orbit": {"sizes_of_spin_moments_μB": {"Ni": 0.9, "Pd": 0.24, "Pt": 0.37}, "net_spin_moment_μB_per_formula_unit": 9.02}, "without_it_on_the_same_k_points": {"sizes_of_spin_moments_μB": {"Ni": 0.93, "Pd": 0.25, "Pt": 0.39}, "net_spin_moment_μB_per_formula_unit": 9.33}, "list_of_orders": [{"order": "parallel spins", "energy_meV_per_magnetic_atom": 0}, {"order": "spins opposed in none of the Ni2–Ni2 pairs at 2.58 Å, all of the Ni3–Ni3 pairs at 2.60 Å and none of the Ni1–Ni3 pairs at 2.63 Å (0.3 μB on only 1/3 of the Pt)", "energy_meV_per_magnetic_atom": 70}, {"order": "spins opposed in all of the Ni2–Ni2 pairs at 2.58 Å, none of the Ni3–Ni3 pairs at 2.60 Å and none of the Ni1–Ni3 pairs at 2.63 Å (0.2 μB on only 1/3 of the Pt)", "energy_meV_per_magnetic_atom": 74}]}, "ground_state": {"method": "r²SCAN", "program": "dft", "energy_above_hull_meV_per_atom": 33}, "notes_on_the_results": {"notes": ["By their coarse meshes of k-points, the list's energies can be several meV off.", "The polarisation is averaged over about 0.1 eV, and is negative since it favours the minority spin.", "This is the lowest state found from 39 collinear starts. The list's distances and energies, per Ni, are from rougher runs with fewer k-points, on the structure relaxed from parallel spins. With the two compared states relaxed and with the full k-points, the best other state lies 67 meV per Ni higher. The list leaves out further states, from +79 up."]}}